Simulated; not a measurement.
{"formula": "ZnFeF5", "space_group": "P-1", "property": "effective masses", "method": {"name": "r²SCAN+U without spin–orbit coupling or phonons, as the bare bands' conductivity masses, averaged over each edge's carriers at 300 K", "program": "The DFT code and BoltzTraP2 26.3.1"}, "notes": ["A carrier's mass is the harmonic mean over directions.", "The distance to the next band is the least at one k-point, among the states within 0.1 eV of the edge.", "The moments are held in their order, which a real crystal may have lost at 300 K. Another order, even of nearly the same energy, can halve or double a heavy mass.", "Values are capped at 50 mₑ. A heavier mass is only rough, and the interpolation's noise can make it far too light.", "These masses can depend strongly on the U, and with the same U two codes differed by a quarter in one of our tests. Real carriers in such a crystal may hop as small polarons, which are left out.", "The remaining notes are on the crystal's structure and ground state.", "In our tests on five chlorides and bromides, the gap in r²SCAN with a U was up to 1.5 eV too narrow. We have tested no fluoride, whose gap may be several eV too narrow.", "r²SCAN+U can choose the wrong magnetic order, or give one to a crystal that really has none."], "caution": "Some of these results are doubtful; see the notes after them.", "structure": {"cell": {"a": 5.16, "b": 5.328, "c": 7.299, "alpha": 109.25, "beta": 97.06, "gamma": 107.26}, "sites": [["Zn", "2i", 0.4742, 0.2491, 0.7659], ["Fe", "1a", 0, 0, 0], ["Fe", "1g", 0, 0.5, 0.5], ["F", "2i", 0.1011, 0.8508, 0.7452], ["F", "2i", 0.1779, 0.3367, 0.6488], ["F", "2i", 0.2852, 0.9095, 0.1294], ["F", "2i", 0.2879, 0.3481, 0.0332], ["F", "2i", 0.3417, 0.7009, 0.4502]], "relaxed_in": "r²SCAN+U (U = 2.5 eV on Fe)", "starting_structure": "a calculated one from the Materials Project"}, "values": {"electron_mass_mₑ": "over 50", "electron_masses_by_direction_mₑ": {"at 8° from [011]": "over 50", "at 15° from b": "over 50", "at 2° from the normal to the bc plane": "over 50"}, "electron_density_of_states_mass_mₑ": 31, "effective_density_of_conduction_states_at_300_K_per_cm3": 4.3e+21, "distance_to_the_next_conduction_band_of_its_spin_eV": 0.06, "hole_mass_mₑ": 2.4, "hole_masses_by_direction_mₑ": {"at 17° from [1−11]": 1.1, "at 22° from the normal to the ac plane": 4.1, "at 13° from [10−1]": 22}, "hole_density_of_states_mass_mₑ": 3.6, "effective_density_of_valence_states_at_300_K_per_cm3": 1.7e+20, "distance_to_the_next_valence_band_of_its_spin_eV": 0.22}, "ground_state": {"method": "r²SCAN+U", "program": "dft", "energy_above_hull_meV_per_atom": 54, "magnetic_order": "antiferromagnetic"}, "notes_on_the_results": {"notes": ["Electrons: 180 mₑ at 8° from [011], 830 at 15° from b and 3400 at 2° from the normal to the bc plane, with a harmonic mean of 420. Their density-of-states mass, with all bands and valleys, is 30.8 mₑ. At the edge's own wavevector, the next band of its spin lies 0.07 eV higher. Among the states within 0.1 eV of the edge, that vertical distance falls to about 0.06 eV.", "The magnetic cell is twice as large as the crystal's primitive cell. That folds the bands, so the next band can be the same one, brought from another wavevector.", "The remaining notes are on the crystal's structure and ground state.", "The crystal's relaxation began in space group C2/c with 14 atoms in the primitive cell, and didn't keep that symmetry."], "on_the_method": {"known_error": "We have no test on magnets or on bands as narrow as its electrons', whose masses depend strongly on the functional and the U, and whose real carriers often hop as small polarons."}}, "run_times": {"this_property": ["r²SCAN+U single point with band energies, 8 runs (28 atoms, 120 k-points, spin-polarised): from 40 s (bands at 82 k-points) to 73 s (bands at 160 k-points) on 16 vCPUs (AMD EPYC), summing to 8.1 min.", "BoltzTraP2, band interpolation and Boltzmann transport (28 atoms, 16 bands, 610 irreducible k-points): 9 s on 4 vCPUs (Intel Xeon).", "Together these used 2.2 vCPU-hours."]}}